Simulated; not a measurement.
{"formula": "Na3CeY3Se8", "space_group": "R-3m", "property": "spin–orbit splittings at the band edges", "method": {"name": "r²SCAN with spin–orbit coupling", "program": "dft", "known_error": "In our tests on 11 semiconductors with no atom heavier than tellurium, r²SCAN's split-off energies were typically 5% under the measured ones (in Carrier and Wei, arXiv:cond-mat/0403409), while its gaps are usually too narrow, and its spin splittings have had only one test against measurement (Sakano et al., arXiv:1205.3005)."}, "notes": ["The bands, and so the gap, were made self-consistent with spin–orbit coupling, with no atom moved.", "The crystal has an inversion, which with time reversal keeps every level twofold, so no band's spins are split.", "Coordinates of k are in the reciprocal axes of the conventional cell.", "The remaining notes are on the crystal's structure and ground state.", "r²SCAN leaves the 4f electron of trivalent Ce at the Fermi level, which can make an insulator a metal. A partly filled 4f shell has several states in r²SCAN, and a calculation can end in one that is up to 0.1 eV per atom above the lowest.", "The gap in r²SCAN+rVV10 is typically 20 to 30% too narrow, by our tests."], "caution": "The crystal's structure or ground state is in some doubt; see the notes after the results.", "structure": {"cell": {"a": 8.256, "c": 20.515}, "sites": [["Na", "9d", 0.5, 0, 0.5], ["Ce", "3a", 0, 0, 0], ["Y", "9e", 0.5, 0, 0], ["Se", "6c", 0, 0, 0.2554], ["Se", "18h", 0.1666, 0.8334, 0.0769]], "relaxed_in": "r²SCAN+rVV10", "starting_structure": "a calculated one from the Alexandria database"}, "values": {"r²SCAN_gap_without_the_coupling_eV": 1.17, "r²SCAN_gap_with_the_coupling_eV": 1.01, "valence_top_at": "Γ", "conduction_bottom_at": "zone-boundary point k = (0, 0.5, 1)", "valence_split_off_energy_eV": 0.33, "valence_spin_splitting_meV": 0, "valence_spin_splitting_coefficient_α_eV_Å": 0, "conduction_spin_splitting_meV": 0, "conduction_spin_splitting_coefficient_α_eV_Å": 0}, "ground_state": {"method": "r²SCAN+rVV10", "program": "dft", "energy_above_hull_meV_per_atom": 43, "magnetic_order": "none"}, "notes_on_the_results": {"notes": ["Without the coupling, the valence edge at Γ has three levels within 94 meV. With it, the second pair of levels there lies 60 meV lower than the first, and the third 369 meV lower. That fits one threefold level which the crystal field has split, with a split-off energy of 329 meV, though the levels' orbitals weren't examined.", "Without the coupling, the conduction edge isn't a threefold level that lies clear of the other bands, so it gets no split-off energy.", "The remaining notes are on the crystal's structure and ground state.", "Its Ce comes out tetravalent, with no moment, which is doubtful in a compound without N, O, F or Cl: in our tests Ce was trivalent in all 30 such compounds that had a gap and a measured structure, though most of their formulas ask for that. So the real crystal, if it exists, may have moments on Ce, and then a narrower gap or none, whatever the method's usual error."]}, "run_times": {"this_property": ["r²SCAN single point, 2 runs (15 atoms): 22 s (3×3×3 k-mesh) and 30 s (98 k-points) on 4 vCPUs (Intel Xeon).", "r²SCAN single point with band energies (15 atoms, 3×3×3 k-mesh, bands at 36 k-points): 16 s on 16 vCPUs (Intel Xeon).", "r²SCAN single point with band energies (15 atoms, 3×3×3 k-mesh, bands at 23 k-points): 16 s on 4 vCPUs (Intel Xeon).", "r²SCAN+SOC single point with band energies (15 atoms, 3×3×3 k-mesh, with a search for the band edges over many further k-points): 24 s on 16 vCPUs (Intel Xeon).", "Together these used 15 vCPU-minutes."]}}